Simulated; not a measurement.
{"material": "amorphous Hf₀.₈Ta₀.₂O₁.₂₈N₀.₅₅ on 4H-SiC", "family": "amorphous insulators on GaN and silicon carbide", "design": {"channel": "4H-SiC", "host": "Hf", "guest": "Ta", "share": 0.2, "nitrogen": 0.3}, "what": "one periodic stack of amorphous Hf₀.₈Ta₀.₂O₁.₂₈N₀.₅₅ and 4H-SiC(0001), with two interfaces", "formula": "Hf28Ta7C120H24N23O51Si120", "method": "Quenched from the melt with the learned potential PET-MAD, and partly relaxed in r²SCAN with the channel's inner planes held. The barriers use this stack's line-up, HSE06 edges for the channel, and dielectric-dependent PBE0 edges for the vibrating glass. The channel is two mirrored halves, whose backs are capped with hydrogen and face each other across a gap.", "check_against_measurements": {"summary": "Barriers for holes were compared with 18 photoemission values from three groups, mostly of simple oxides on GaN. A change of insulator within one group's values was 0.63 eV off, against 1.03 eV for predicting no change, but among the metal oxides alone it was hardly better than predicting no change. Barriers for electrons failed the same check (1.6 eV off, no better than no change), and oxynitrides, the interface's own dipole and the other properties are unchecked.", "properties": {"barrier for holes": {"bar": "missed, with an error in a change of 0.63 eV, where 0.5 was allowed and predicting no change gives 1.03", "least_change_taken_as_resolved": "0.65 eV"}}, "failed": {"barrier for electrons": "an error in a change of 1.63 eV, against a bar of 0.50 and 1.60 for predicting no change"}}, "known_limit": "Against 12 measured cases on GaN and SiC, ten of this method's conduction edges were within about 0.8 eV, as often high as low. MgO's was about 3 eV too low, and that of an oxide of Al and Ti 1.5 eV too high. So a change in the barrier for electrons between insulators was no better than predicting none.", "caveats": ["By our own rule, a cell is partly crystallised if its cations' strongest Bragg peak is over half a perfect crystal's. Glassy ones have 0.15 to 0.4 of it, and some lie between.", "The hybrid's gaps of these glasses can miss those of real films by about 2 eV either way. Silica's is 9.9 eV against a measured 8.9 (Afanas'ev and Stesmans, 2000), and MgO's barriers on GaN are 2.3 eV for holes and 0.1 for electrons, against a measured 1.2 and 2.8 (Supardan and colleagues, 2019)."], "against_photoemission": "This very pair wasn't compared. In the check's HfO₂ on 4H-SiC, the insulator's conduction edge over the channel's valence edge is 0.23 eV above one group's measured value, and the barrier for holes is 0.57 eV above one group's measured value. Nitrogen moves the valence edge, and this design may miss by another amount.", "quench_ps": 13.8, "partly_crystallised": false, "strongest_bragg_peak_of_the_cations": 0.343, "barriers_ev": {"electrons": -0.463, "holes": 1.44}, "r2scan_gap_at_one_k_point_ev": 1.328, "largest_force_left_ev_angstrom": 0.083, "structure_from_learned_potential": {"lattice_angstrom": [[9.228, 5.328, 0.0], [-9.228, 5.328, 0.0], [0.0, 0.0, 43.922]], "sites_fractional": [["Si", 0.0038, 0.5043, 0.6247], ["Si", 0.1667, 0.8372, 0.6248], ["Si", 0.0012, 0.0077, 0.6258], ["Si", 0.1694, 0.3398, 0.6252], ["Si", 0.3412, 0.6727, 0.6232], ["Si", 0.3322, 0.1644, 0.6244], ["Si", 0.5037, 0.5051, 0.6233], ["Si", 0.6711, 0.8404, 0.6228], ["Si", 0.4997, 0.9998, 0.6263], ["Si", 0.6665, 0.3371, 0.6235], ["Si", 0.8354, 0.6692, 0.6239], ["Si", 0.8355, 0.1742, 0.6246], ["C", 0.1708, 0.6719, 0.6106], ["C", 0.3327, 0.9998, 0.6101], ["C", 0.1672, 0.1709, 0.6105], ["C", 0.3357, 0.5032, 0.6095], ["C", 0.5039, 0.8371, 0.6091], ["C", 0.4983, 0.335, 0.6099], ["C", 0.6703, 0.671, 0.6095], ["C", 0.837, 0.0065, 0.6102], ["C", 0.6669, 0.1695, 0.6097], ["C", 0.8365, 0.5035, 0.6099], ["C", 0.0009, 0.8391, 0.6108], ["C", 0.0038, 0.3389, 0.61], ["Si", 0.1675, 0.6678, 0.567], ["Si", 0.3332, 0.9997, 0.5671], ["Si", 0.1664, 0.1673, 0.5672], ["Si", 0.3334, 0.5001, 0.5666], ["Si", 0.5007, 0.8344, 0.5665], ["Si", 0.4993, 0.3332, 0.5668], ["Si", 0.6672, 0.6671, 0.5665], ["Si", 0.8341, 0.0013, 0.5669], ["Si", 0.6664, 0.1668, 0.5671], ["Si", 0.8339, 0.5001, 0.5668], ["Si", 0.0004, 0.8349, 0.5671], ["Si", 0.0005, 0.3344, 0.567], ["C", 0.1667, 0.5, 0.5524], ["C", 0.3333, 0.8333, 0.5524], ["C", 0.1667, 1.0, 0.5524], ["C", 0.3333, 0.3333, 0.5524], ["C", 0.5, 0.6667, 0.5524], ["C", 0.5, 0.1667, 0.5524], ["C", 0.6667, 0.5, 0.5524], ["C", 0.8333, 0.8333, 0.5524], ["C", 0.6667, 1.0, 0.5524], ["C", 0.8333, 0.3333, 0.5524], ["C", 0.0, 0.6667, 0.5524], ["C", 0.0, 0.1667, 0.5524], ["Si", 0.1667, 0.5, 0.5093], ["Si", 0.3333, 0.8333, 0.5093], ["Si", 0.1667, 1.0, 0.5093], ["Si", 0.3333, 0.3333, 0.5093], ["Si", 0.5, 0.6667, 0.5093], ["Si", 0.5, 0.1667, 0.5093], ["Si", 0.6667, 0.5, 0.5093], ["Si", 0.8333, 0.8333, 0.5093], ["Si", 0.6667, 1.0, 0.5093], ["Si", 0.8333, 0.3333, 0.5093], ["Si", 0.0, 0.6667, 0.5093], ["Si", 0.0, 0.1667, 0.5093], ["C", 0.1667, 0.6667, 0.4949], ["C", 0.3333, 0.0, 0.4949], ["C", 0.1667, 0.1667, 0.4949], ["C", 0.3333, 0.5, 0.4949], ["C", 0.5, 0.8333, 0.4949], ["C", 0.5, 0.3333, 0.4949], ["C", 0.6667, 0.6667, 0.4949], ["C", 0.8333, 0.0, 0.4949], ["C", 0.6667, 0.1667, 0.4949], ["C", 0.8333, 0.5, 0.4949], ["C", 0.0, 0.8333, 0.4949], ["C", 0.0, 0.3333, 0.4949], ["Si", 0.1667, 0.6667, 0.4519], ["Si", 0.3333, 0.0, 0.4519], ["Si", 0.1667, 0.1667, 0.4519], ["Si", 0.3333, 0.5, 0.4519], ["Si", 0.5, 0.8333, 0.4519], ["Si", 0.5, 0.3333, 0.4519], ["Si", 0.6667, 0.6667, 0.4519], ["Si", 0.8333, 0.0, 0.4519], ["Si", 0.6667, 0.1667, 0.4519], ["Si", 0.8333, 0.5, 0.4519], ["Si", 0.0, 0.8333, 0.4519], ["Si", 0.0, 0.3333, 0.4519], ["C", 1.0, 0.5, 0.4377], ["C", 0.1667, 0.8333, 0.4377], ["C", 0.0, 0.0, 0.4377], ["C", 0.1667, 0.3333, 0.4377], ["C", 0.3333, 0.6667, 0.4377], ["C", 0.3333, 0.1667, 0.4377], ["C", 0.5, 0.5, 0.4377], ["C", 0.6667, 0.8333, 0.4377], ["C", 0.5, 1.0, 0.4377], ["C", 0.6667, 0.3333, 0.4377], ["C", 0.8333, 0.6667, 0.4377], ["C", 0.8333, 0.1667, 0.4377], ["Si", 1.0, 0.5, 0.3946], ["Si", 0.1667, 0.8333, 0.3946], ["Si", 0.0, 0.0, 0.3946], ["Si", 0.1667, 0.3333, 0.3946], ["Si", 0.3333, 0.6667, 0.3946], ["Si", 0.3333, 0.1667, 0.3946], ["Si", 0.5, 0.5, 0.3946], ["Si", 0.6667, 0.8333, 0.3946], ["Si", 0.5, 1.0, 0.3946], ["Si", 0.6667, 0.3333, 0.3946], ["Si", 0.8333, 0.6667, 0.3946], ["Si", 0.8333, 0.1667, 0.3946], ["C", 0.1667, 0.6667, 0.3803], ["C", 0.3333, 0.0, 0.3803], ["C", 0.1667, 0.1667, 0.3803], ["C", 0.3333, 0.5, 0.3803], ["C", 0.5, 0.8333, 0.3803], ["C", 0.5, 0.3333, 0.3803], ["C", 0.6667, 0.6667, 0.3803], ["C", 0.8333, 0.0, 0.3803], ["C", 0.6667, 0.1667, 0.3803], ["C", 0.8333, 0.5, 0.3803], ["C", 0.0, 0.8333, 0.3803], ["C", 0.0, 0.3333, 0.3803], ["H", 0.1667, 0.6667, 0.3559], ["H", 0.3333, 0.0, 0.3559], ["H", 0.1667, 0.1667, 0.3559], ["H", 0.3333, 0.5, 0.3559], ["H", 0.5, 0.8333, 0.3559], ["H", 0.5, 0.3333, 0.3559], ["H", 0.6667, 0.6667, 0.3559], ["H", 0.8333, 0.0, 0.3559], ["H", 0.6667, 0.1667, 0.3559], ["H", 0.8333, 0.5, 0.3559], ["H", 0.0, 0.8333, 0.3559], ["H", 0.0, 0.3333, 0.3559], ["Si", 0.0004, 0.4992, 0.9991], ["Si", 0.1675, 0.833, 0.9998], ["Si", 0.003, 0.0022, 0.0012], ["Si", 0.1646, 0.3345, 0.9992], ["Si", 0.3327, 0.668, 0.9988], ["Si", 0.3329, 0.172, 0.0019], ["Si", 0.5044, 0.5057, 0.9986], ["Si", 0.6697, 0.8336, 0.0028], ["Si", 0.5006, 0.0036, 0.9993], ["Si", 0.6655, 0.3353, 0.9985], ["Si", 0.8342, 0.6682, 0.0], ["Si", 0.834, 0.1679, 0.9999], ["C", 0.166, 0.6661, 0.0138], ["C", 0.333, 0.0011, 0.0141], ["C", 0.1661, 0.1703, 0.0151], ["C", 0.3349, 0.5017, 0.0127], ["C", 0.5005, 0.835, 0.0136], ["C", 0.5024, 0.3388, 0.0143], ["C", 0.6691, 0.6675, 0.015], ["C", 0.8352, 0.0019, 0.015], ["C", 0.6669, 0.1692, 0.0139], ["C", 0.8344, 0.5011, 0.0132], ["C", 0.001, 0.8331, 0.0143], ["C", 0.9995, 0.335, 0.0143], ["Si", 0.1663, 0.6662, 0.057], ["Si", 0.3334, 1.0, 0.0572], ["Si", 0.1665, 0.1677, 0.0576], ["Si", 0.3337, 0.5001, 0.0565], ["Si", 0.4997, 0.8336, 0.0571], ["Si", 0.5008, 0.3348, 0.0572], ["Si", 0.667, 0.6662, 0.0577], ["Si", 0.8338, 0.0007, 0.0577], ["Si", 0.6666, 0.1674, 0.0569], ["Si", 0.8336, 0.4999, 0.0568], ["Si", 0.0001, 0.8329, 0.0574], ["Si", 0.9998, 0.3338, 0.0572], ["C", 0.1667, 0.5, 0.0715], ["C", 0.3333, 0.8333, 0.0715], ["C", 0.1667, 1.0, 0.0715], ["C", 0.3333, 0.3333, 0.0715], ["C", 0.5, 0.6667, 0.0715], ["C", 0.5, 0.1667, 0.0715], ["C", 0.6667, 0.5, 0.0715], ["C", 0.8333, 0.8333, 0.0715], ["C", 0.6667, 1.0, 0.0715], ["C", 0.8333, 0.3333, 0.0715], ["C", 0.0, 0.6667, 0.0715], ["C", 0.0, 0.1667, 0.0715], ["Si", 0.1667, 0.5, 0.1147], ["Si", 0.3333, 0.8333, 0.1147], ["Si", 0.1667, 1.0, 0.1147], ["Si", 0.3333, 0.3333, 0.1147], ["Si", 0.5, 0.6667, 0.1147], ["Si", 0.5, 0.1667, 0.1147], ["Si", 0.6667, 0.5, 0.1147], ["Si", 0.8333, 0.8333, 0.1147], ["Si", 0.6667, 1.0, 0.1147], ["Si", 0.8333, 0.3333, 0.1147], ["Si", 0.0, 0.6667, 0.1147], ["Si", 0.0, 0.1667, 0.1147], ["C", 0.1667, 0.6667, 0.129], ["C", 0.3333, 0.0, 0.129], ["C", 0.1667, 0.1667, 0.129], ["C", 0.3333, 0.5, 0.129], ["C", 0.5, 0.8333, 0.129], ["C", 0.5, 0.3333, 0.129], ["C", 0.6667, 0.6667, 0.129], ["C", 0.8333, 0.0, 0.129], ["C", 0.6667, 0.1667, 0.129], ["C", 0.8333, 0.5, 0.129], ["C", 0.0, 0.8333, 0.129], ["C", 0.0, 0.3333, 0.129], ["Si", 0.1667, 0.6667, 0.172], ["Si", 0.3333, 0.0, 0.172], ["Si", 0.1667, 0.1667, 0.172], ["Si", 0.3333, 0.5, 0.172], ["Si", 0.5, 0.8333, 0.172], ["Si", 0.5, 0.3333, 0.172], ["Si", 0.6667, 0.6667, 0.172], ["Si", 0.8333, 0.0, 0.172], ["Si", 0.6667, 0.1667, 0.172], ["Si", 0.8333, 0.5, 0.172], ["Si", 0.0, 0.8333, 0.172], ["Si", 0.0, 0.3333, 0.172], ["C", 1.0, 0.5, 0.1862], ["C", 0.1667, 0.8333, 0.1862], ["C", 0.0, 0.0, 0.1862], ["C", 0.1667, 0.3333, 0.1862], ["C", 0.3333, 0.6667, 0.1862], ["C", 0.3333, 0.1667, 0.1862], ["C", 0.5, 0.5, 0.1862], ["C", 0.6667, 0.8333, 0.1862], ["C", 0.5, 1.0, 0.1862], ["C", 0.6667, 0.3333, 0.1862], ["C", 0.8333, 0.6667, 0.1862], ["C", 0.8333, 0.1667, 0.1862], ["Si", 1.0, 0.5, 0.2293], ["Si", 0.1667, 0.8333, 0.2293], ["Si", 0.0, 0.0, 0.2293], ["Si", 0.1667, 0.3333, 0.2293], ["Si", 0.3333, 0.6667, 0.2293], ["Si", 0.3333, 0.1667, 0.2293], ["Si", 0.5, 0.5, 0.2293], ["Si", 0.6667, 0.8333, 0.2293], ["Si", 0.5, 1.0, 0.2293], ["Si", 0.6667, 0.3333, 0.2293], ["Si", 0.8333, 0.6667, 0.2293], ["Si", 0.8333, 0.1667, 0.2293], ["C", 0.1667, 0.6667, 0.2437], ["C", 0.3333, 0.0, 0.2437], ["C", 0.1667, 0.1667, 0.2437], ["C", 0.3333, 0.5, 0.2437], ["C", 0.5, 0.8333, 0.2437], ["C", 0.5, 0.3333, 0.2437], ["C", 0.6667, 0.6667, 0.2437], ["C", 0.8333, 0.0, 0.2437], ["C", 0.6667, 0.1667, 0.2437], ["C", 0.8333, 0.5, 0.2437], ["C", 0.0, 0.8333, 0.2437], ["C", 0.0, 0.3333, 0.2437], ["H", 0.1667, 0.6667, 0.268], ["H", 0.3333, 0.0, 0.268], ["H", 0.1667, 0.1667, 0.268], ["H", 0.3333, 0.5, 0.268], ["H", 0.5, 0.8333, 0.268], ["H", 0.5, 0.3333, 0.268], ["H", 0.6667, 0.6667, 0.268], ["H", 0.8333, 0.0, 0.268], ["H", 0.6667, 0.1667, 0.268], ["H", 0.8333, 0.5, 0.268], ["H", 0.0, 0.8333, 0.268], ["H", 0.0, 0.3333, 0.268], ["O", 0.1526, 0.1613, 0.7155], ["Hf", 0.0843, 0.728, 0.8071], ["O", 0.3619, 0.8064, 0.8989], ["O", 0.3672, 0.5181, 0.7744], ["O", 0.0559, 0.9329, 0.8751], ["N", 0.4982, 0.9951, 0.6641], ["Hf", 0.7875, 0.8675, 0.8169], ["O", 0.3314, 0.0381, 0.8352], ["O", 0.1675, 0.4876, 0.9056], ["N", 0.8547, 0.8526, 0.9127], ["Hf", 0.3122, 0.584, 0.8141], ["O", 0.8454, 0.6656, 0.6614], ["N", 0.5086, 0.5153, 0.6633], ["Hf", 0.0098, 0.4993, 0.7507], ["O", 0.3059, 0.7552, 0.8333], ["O", 0.3993, 0.3461, 0.887], ["N", 0.8741, 0.3096, 0.7778], ["O", 0.609, 0.3823, 0.8388], ["O", 0.3976, 0.6552, 0.7169], ["Hf", 0.7001, 0.1944, 0.8735], ["Ta", 0.9778, 0.6494, 0.6888], ["O", 0.7081, 0.8689, 0.8586], ["Ta", 0.9189, 0.7245, 0.878], ["Hf", 0.7068, 0.1028, 0.7544], ["Hf", 0.8038, 0.6554, 0.7463], ["N", 0.0234, 0.5278, 0.6642], ["O", 0.9995, 0.6599, 0.8485], ["Hf", 0.4765, 0.1662, 0.9393], ["O", 0.9973, 0.4946, 0.96], ["O", 0.1627, 0.824, 0.9619], ["O", 0.0892, 0.2106, 0.7871], ["O", 0.7828, 0.0396, 0.7954], ["N", 0.1747, 0.3504, 0.6656], ["Ta", 0.8961, 0.016, 0.8838], ["N", 0.9083, 0.5915, 0.7824], ["N", 0.423, 0.5644, 0.8542], ["O", 0.8552, 0.519, 0.7211], ["O", 0.532, 0.539, 0.9614], ["Hf", 0.0687, 0.9064, 0.9324], ["O", 0.5253, 0.187, 0.8925], ["O", 0.5598, 0.0058, 0.8491], ["N", 0.3151, 0.15, 0.6636], ["O", 0.5571, 0.7296, 0.9082], ["Hf", 0.4933, 0.2417, 0.7482], ["Hf", 0.1958, 0.5406, 0.691], ["O", 0.2665, 0.0391, 0.9153], ["Hf", 0.3039, 0.8545, 0.7424], ["O", 0.9978, 0.8869, 0.8097], ["Hf", 0.6694, 0.9898, 0.9408], ["Hf", 0.2218, 0.372, 0.8728], ["O", 0.3153, 0.2028, 0.7746], ["O", 0.8289, 0.6661, 0.9616], ["O", 0.7276, 0.7467, 0.7783], ["O", 0.8198, 0.2905, 0.836], ["Hf", 0.4489, 0.9509, 0.8076], ["O", 0.3359, 0.1814, 0.9653], ["Hf", 0.1598, 0.9948, 0.6926], ["Hf", 0.8268, 0.4893, 0.9331], ["N", 0.7538, 0.0683, 0.8989], ["Hf", 0.2274, 0.3181, 0.7514], ["N", 0.0622, 0.1937, 0.8991], ["Hf", 0.6558, 0.171, 0.6809], ["Hf", 0.3458, 0.3292, 0.6828], ["O", 0.3582, 0.6705, 0.6608], ["Hf", 0.2095, 0.6782, 0.9265], ["Ta", 0.5503, 0.6849, 0.6865], ["O", 0.0054, 0.0209, 0.6646], ["O", 0.1468, 0.3325, 0.9624], ["O", 0.1282, 0.3992, 0.8334], ["N", 0.6307, 0.1975, 0.7262], ["O", 0.6613, 0.3396, 0.6605], ["O", 0.3179, 0.0281, 0.7239], ["O", 0.8267, 0.0752, 0.7246], ["N", 0.1434, 0.6727, 0.7191], ["N", 0.507, 0.0129, 0.9595], ["Hf", 0.0003, 0.2977, 0.9308], ["O", 0.7497, 0.6709, 0.8458], ["O", 0.5271, 0.7721, 0.8087], ["Ta", 0.9435, 0.2313, 0.8101], ["O", 0.2269, 0.2079, 0.844], ["O", 0.4141, 0.3613, 0.7263], ["N", 0.6591, 0.3396, 0.9592], ["O", 0.6386, 0.4346, 0.7667], ["Ta", 0.5767, 0.5062, 0.8637], ["Hf", 0.5332, 0.7137, 0.7577], ["N", 0.8434, 0.1852, 0.6633], ["N", 0.8357, 0.1577, 0.961], ["O", 0.678, 0.8294, 0.9646], ["O", 0.675, 0.8355, 0.6605], ["N", 0.6544, 0.6882, 0.7219], ["N", 0.0145, 0.6915, 0.912], ["O", 0.1424, 0.8328, 0.6635], ["O", 0.9353, 0.0812, 0.8404], ["O", 0.0156, 0.9979, 0.9646], ["O", 0.9795, 0.8089, 0.7183], ["Hf", 0.9812, 0.18, 0.6934], ["O", 0.8473, 0.3519, 0.9052], ["Ta", 0.6687, 0.6816, 0.932], ["Hf", 0.1934, 0.0728, 0.8074], ["Hf", 0.4928, 0.7961, 0.8671], ["N", 0.252, 0.9037, 0.7841], ["N", 0.7059, 0.5557, 0.9015], ["O", 0.3219, 0.6728, 0.9619], ["O", 0.5731, 0.1683, 0.7887], ["Hf", 0.3167, 0.128, 0.8741], ["Hf", 0.7409, 0.3872, 0.8005], ["N", 0.5038, 0.8975, 0.7595], ["O", 0.1651, 0.6031, 0.7842], ["N", 0.0962, 0.3814, 0.7267]]}, "structure_after_r2scan": {"lattice_angstrom": [[9.228, 5.328, 0.0], [-9.228, 5.328, 0.0], [0.0, 0.0, 43.922]], "sites_fractional": [["Si", 0.0021, 0.5003, 0.6241], ["Si", 0.1642, 0.8323, 0.6244], ["Si", 0.9985, 0.0027, 0.6253], ["Si", 0.1667, 0.3355, 0.625], ["Si", 0.3387, 0.6686, 0.6229], ["Si", 0.3296, 0.1599, 0.6244], ["Si", 0.5008, 0.501, 0.6231], ["Si", 0.6687, 0.8357, 0.6226], ["Si", 0.4989, 0.9966, 0.626], ["Si", 0.6651, 0.3321, 0.6239], ["Si", 0.8332, 0.6647, 0.6233], ["Si", 0.8334, 0.1699, 0.6239], ["C", 0.1691, 0.6684, 0.6104], ["C", 0.3312, 0.996, 0.6102], ["C", 0.1654, 0.1671, 0.6104], ["C", 0.3334, 0.4996, 0.6093], ["C", 0.502, 0.8336, 0.6091], ["C", 0.4975, 0.3315, 0.6103], ["C", 0.6682, 0.667, 0.6095], ["C", 0.8345, 0.002, 0.61], ["C", 0.6653, 0.1662, 0.6094], ["C", 0.8341, 0.4992, 0.6098], ["C", 0.9989, 0.8351, 0.6105], ["C", 0.0018, 0.3351, 0.6097], ["Si", 0.1673, 0.6673, 0.5669], ["Si", 0.333, 0.9991, 0.5671], ["Si", 0.1661, 0.1667, 0.5671], ["Si", 0.333, 0.4994, 0.5666], ["Si", 0.5004, 0.8338, 0.5665], ["Si", 0.4991, 0.3325, 0.5669], ["Si", 0.6668, 0.6664, 0.5664], ["Si", 0.8337, 0.0005, 0.5668], ["Si", 0.6662, 0.1663, 0.5669], ["Si", 0.8335, 0.4993, 0.5667], ["Si", 1.0, 0.8343, 0.567], ["Si", 0.0004, 0.3338, 0.5668], ["C", 0.1667, 0.5, 0.5524], ["C", 0.3333, 0.8333, 0.5524], ["C", 0.1667, 1.0, 0.5524], ["C", 0.3333, 0.3333, 0.5524], ["C", 0.5, 0.6667, 0.5524], ["C", 0.5, 0.1667, 0.5524], ["C", 0.6667, 0.5, 0.5524], ["C", 0.8333, 0.8333, 0.5524], ["C", 0.6667, 1.0, 0.5524], ["C", 0.8333, 0.3333, 0.5524], ["C", 0.0, 0.6667, 0.5524], ["C", 0.0, 0.1667, 0.5524], ["Si", 0.1667, 0.5, 0.5093], ["Si", 0.3333, 0.8333, 0.5093], ["Si", 0.1667, 1.0, 0.5093], ["Si", 0.3333, 0.3333, 0.5093], ["Si", 0.5, 0.6667, 0.5093], ["Si", 0.5, 0.1667, 0.5093], ["Si", 0.6667, 0.5, 0.5093], ["Si", 0.8333, 0.8333, 0.5093], ["Si", 0.6667, 1.0, 0.5093], ["Si", 0.8333, 0.3333, 0.5093], ["Si", 0.0, 0.6667, 0.5093], ["Si", 0.0, 0.1667, 0.5093], ["C", 0.1667, 0.6667, 0.4949], ["C", 0.3333, 0.0, 0.4949], ["C", 0.1667, 0.1667, 0.4949], ["C", 0.3333, 0.5, 0.4949], ["C", 0.5, 0.8333, 0.4949], ["C", 0.5, 0.3333, 0.4949], ["C", 0.6667, 0.6667, 0.4949], ["C", 0.8333, 0.0, 0.4949], ["C", 0.6667, 0.1667, 0.4949], ["C", 0.8333, 0.5, 0.4949], ["C", 0.0, 0.8333, 0.4949], ["C", 0.0, 0.3333, 0.4949], ["Si", 0.1667, 0.6667, 0.4519], ["Si", 0.3333, 0.0, 0.4519], ["Si", 0.1667, 0.1667, 0.4519], ["Si", 0.3333, 0.5, 0.4519], ["Si", 0.5, 0.8333, 0.4519], ["Si", 0.5, 0.3333, 0.4519], ["Si", 0.6667, 0.6667, 0.4519], ["Si", 0.8333, 0.0, 0.4519], ["Si", 0.6667, 0.1667, 0.4519], ["Si", 0.8333, 0.5, 0.4519], ["Si", 0.0, 0.8333, 0.4519], ["Si", 0.0, 0.3333, 0.4519], ["C", 1.0, 0.5, 0.4377], ["C", 0.1667, 0.8333, 0.4377], ["C", 0.0, 0.0, 0.4377], ["C", 0.1667, 0.3333, 0.4377], ["C", 0.3333, 0.6667, 0.4377], ["C", 0.3333, 0.1667, 0.4377], ["C", 0.5, 0.5, 0.4377], ["C", 0.6667, 0.8333, 0.4377], ["C", 0.5, 1.0, 0.4377], ["C", 0.6667, 0.3333, 0.4377], ["C", 0.8333, 0.6667, 0.4377], ["C", 0.8333, 0.1667, 0.4377], ["Si", 1.0, 0.5, 0.3946], ["Si", 0.1667, 0.8333, 0.3946], ["Si", 0.0, 0.0, 0.3946], ["Si", 0.1667, 0.3333, 0.3946], ["Si", 0.3333, 0.6667, 0.3946], ["Si", 0.3333, 0.1667, 0.3946], ["Si", 0.5, 0.5, 0.3946], ["Si", 0.6667, 0.8333, 0.3946], ["Si", 0.5, 1.0, 0.3946], ["Si", 0.6667, 0.3333, 0.3946], ["Si", 0.8333, 0.6667, 0.3946], ["Si", 0.8333, 0.1667, 0.3946], ["C", 0.1667, 0.6667, 0.3803], ["C", 0.3333, 0.0, 0.3803], ["C", 0.1667, 0.1667, 0.3803], ["C", 0.3333, 0.5, 0.3803], ["C", 0.5, 0.8333, 0.3803], ["C", 0.5, 0.3333, 0.3803], ["C", 0.6667, 0.6667, 0.3803], ["C", 0.8333, 0.0, 0.3803], ["C", 0.6667, 0.1667, 0.3803], ["C", 0.8333, 0.5, 0.3803], ["C", 0.0, 0.8333, 0.3803], ["C", 0.0, 0.3333, 0.3803], ["H", 0.1667, 0.6667, 0.3559], ["H", 0.3333, 0.0, 0.3559], ["H", 0.1667, 0.1667, 0.3559], ["H", 0.3333, 0.5, 0.3559], ["H", 0.5, 0.8333, 0.3559], ["H", 0.5, 0.3333, 0.3559], ["H", 0.6667, 0.6667, 0.3559], ["H", 0.8333, 0.0, 0.3559], ["H", 0.6667, 0.1667, 0.3559], ["H", 0.8333, 0.5, 0.3559], ["H", 0.0, 0.8333, 0.3559], ["H", 0.0, 0.3333, 0.3559], ["Si", 0.9994, 0.4972, 0.9992], ["Si", 0.1656, 0.8303, 0.9998], ["Si", 0.0016, 0.9998, 0.001], ["Si", 0.1632, 0.3315, 0.999], ["Si", 0.3313, 0.6656, 0.9989], ["Si", 0.331, 0.1695, 0.002], ["Si", 0.5021, 0.5025, 0.999], ["Si", 0.6685, 0.831, 0.0026], ["Si", 0.499, 0.0017, 0.9993], ["Si", 0.6631, 0.3322, 0.9985], ["Si", 0.833, 0.6664, 0.9999], ["Si", 0.8321, 0.1648, 0.9998], ["C", 0.1651, 0.6642, 0.0138], ["C", 0.3313, 0.999, 0.014], ["C", 0.1646, 0.1679, 0.015], ["C", 0.333, 0.4993, 0.0127], ["C", 0.4996, 0.833, 0.0134], ["C", 0.5004, 0.3361, 0.0144], ["C", 0.6677, 0.6653, 0.015], ["C", 0.834, 0.9993, 0.0148], ["C", 0.6658, 0.1671, 0.014], ["C", 0.8331, 0.4992, 0.0129], ["C", 0.9997, 0.8312, 0.0143], ["C", 0.9984, 0.3327, 0.0141], ["Si", 0.166, 0.6658, 0.057], ["Si", 0.333, 0.9995, 0.0572], ["Si", 0.1661, 0.1672, 0.0576], ["Si", 0.3332, 0.4995, 0.0565], ["Si", 0.4996, 0.8334, 0.0571], ["Si", 0.5005, 0.3344, 0.0572], ["Si", 0.6669, 0.666, 0.0577], ["Si", 0.8336, 0.0002, 0.0576], ["Si", 0.6664, 0.167, 0.0569], ["Si", 0.8333, 0.4995, 0.0568], ["Si", 0.9999, 0.8326, 0.0573], ["Si", 0.9995, 0.3333, 0.0571], ["C", 0.1667, 0.5, 0.0715], ["C", 0.3333, 0.8333, 0.0715], ["C", 0.1667, 1.0, 0.0715], ["C", 0.3333, 0.3333, 0.0715], ["C", 0.5, 0.6667, 0.0715], ["C", 0.5, 0.1667, 0.0715], ["C", 0.6667, 0.5, 0.0715], ["C", 0.8333, 0.8333, 0.0715], ["C", 0.6667, 1.0, 0.0715], ["C", 0.8333, 0.3333, 0.0715], ["C", 0.0, 0.6667, 0.0715], ["C", 0.0, 0.1667, 0.0715], ["Si", 0.1667, 0.5, 0.1147], ["Si", 0.3333, 0.8333, 0.1147], ["Si", 0.1667, 1.0, 0.1147], ["Si", 0.3333, 0.3333, 0.1147], ["Si", 0.5, 0.6667, 0.1147], ["Si", 0.5, 0.1667, 0.1147], ["Si", 0.6667, 0.5, 0.1147], ["Si", 0.8333, 0.8333, 0.1147], ["Si", 0.6667, 1.0, 0.1147], ["Si", 0.8333, 0.3333, 0.1147], ["Si", 0.0, 0.6667, 0.1147], ["Si", 0.0, 0.1667, 0.1147], ["C", 0.1667, 0.6667, 0.129], ["C", 0.3333, 0.0, 0.129], ["C", 0.1667, 0.1667, 0.129], ["C", 0.3333, 0.5, 0.129], ["C", 0.5, 0.8333, 0.129], ["C", 0.5, 0.3333, 0.129], ["C", 0.6667, 0.6667, 0.129], ["C", 0.8333, 0.0, 0.129], ["C", 0.6667, 0.1667, 0.129], ["C", 0.8333, 0.5, 0.129], ["C", 0.0, 0.8333, 0.129], ["C", 0.0, 0.3333, 0.129], ["Si", 0.1667, 0.6667, 0.172], ["Si", 0.3333, 0.0, 0.172], ["Si", 0.1667, 0.1667, 0.172], ["Si", 0.3333, 0.5, 0.172], ["Si", 0.5, 0.8333, 0.172], ["Si", 0.5, 0.3333, 0.172], ["Si", 0.6667, 0.6667, 0.172], ["Si", 0.8333, 0.0, 0.172], ["Si", 0.6667, 0.1667, 0.172], ["Si", 0.8333, 0.5, 0.172], ["Si", 0.0, 0.8333, 0.172], ["Si", 0.0, 0.3333, 0.172], ["C", 1.0, 0.5, 0.1862], ["C", 0.1667, 0.8333, 0.1862], ["C", 0.0, 0.0, 0.1862], ["C", 0.1667, 0.3333, 0.1862], ["C", 0.3333, 0.6667, 0.1862], ["C", 0.3333, 0.1667, 0.1862], ["C", 0.5, 0.5, 0.1862], ["C", 0.6667, 0.8333, 0.1862], ["C", 0.5, 1.0, 0.1862], ["C", 0.6667, 0.3333, 0.1862], ["C", 0.8333, 0.6667, 0.1862], ["C", 0.8333, 0.1667, 0.1862], ["Si", 1.0, 0.5, 0.2293], ["Si", 0.1667, 0.8333, 0.2293], ["Si", 0.0, 0.0, 0.2293], ["Si", 0.1667, 0.3333, 0.2293], ["Si", 0.3333, 0.6667, 0.2293], ["Si", 0.3333, 0.1667, 0.2293], ["Si", 0.5, 0.5, 0.2293], ["Si", 0.6667, 0.8333, 0.2293], ["Si", 0.5, 1.0, 0.2293], ["Si", 0.6667, 0.3333, 0.2293], ["Si", 0.8333, 0.6667, 0.2293], ["Si", 0.8333, 0.1667, 0.2293], ["C", 0.1667, 0.6667, 0.2437], ["C", 0.3333, 0.0, 0.2437], ["C", 0.1667, 0.1667, 0.2437], ["C", 0.3333, 0.5, 0.2437], ["C", 0.5, 0.8333, 0.2437], ["C", 0.5, 0.3333, 0.2437], ["C", 0.6667, 0.6667, 0.2437], ["C", 0.8333, 0.0, 0.2437], ["C", 0.6667, 0.1667, 0.2437], ["C", 0.8333, 0.5, 0.2437], ["C", 0.0, 0.8333, 0.2437], ["C", 0.0, 0.3333, 0.2437], ["H", 0.1667, 0.6667, 0.268], ["H", 0.3333, 0.0, 0.268], ["H", 0.1667, 0.1667, 0.268], ["H", 0.3333, 0.5, 0.268], ["H", 0.5, 0.8333, 0.268], ["H", 0.5, 0.3333, 0.268], ["H", 0.6667, 0.6667, 0.268], ["H", 0.8333, 0.0, 0.268], ["H", 0.6667, 0.1667, 0.268], ["H", 0.8333, 0.5, 0.268], ["H", 0.0, 0.8333, 0.268], ["H", 0.0, 0.3333, 0.268], ["O", 0.1472, 0.1514, 0.7146], ["Hf", 0.0692, 0.7184, 0.8064], ["O", 0.3538, 0.7994, 0.8998], ["O", 0.3513, 0.5007, 0.773], ["O", 0.0504, 0.9204, 0.8746], ["N", 0.5004, 0.9923, 0.6639], ["Hf", 0.7692, 0.8467, 0.8163], ["O", 0.3174, 0.0295, 0.8354], ["O", 0.1594, 0.4785, 0.906], ["N", 0.8476, 0.8424, 0.9117], ["Hf", 0.3109, 0.5722, 0.8135], ["O", 0.8411, 0.6571, 0.6609], ["N", 0.5001, 0.5073, 0.6632], ["Hf", 0.0058, 0.4904, 0.7507], ["O", 0.3255, 0.7527, 0.8324], ["O", 0.3912, 0.3355, 0.8867], ["N", 0.8665, 0.2981, 0.7779], ["O", 0.6043, 0.3749, 0.8398], ["O", 0.3943, 0.6536, 0.7169], ["Hf", 0.6905, 0.1882, 0.8737], ["Ta", 0.9698, 0.6367, 0.6882], ["O", 0.694, 0.8581, 0.8584], ["Ta", 0.9143, 0.7139, 0.8776], ["Hf", 0.6954, 0.0908, 0.7551], ["Hf", 0.7988, 0.6481, 0.7449], ["N", 0.0213, 0.5202, 0.6637], ["O", 0.9928, 0.6452, 0.8482], ["Hf", 0.4697, 0.1614, 0.9393], ["O", 0.9958, 0.4915, 0.96], ["O", 0.1572, 0.8171, 0.962], ["O", 0.0727, 0.1909, 0.7868], ["O", 0.7676, 0.0282, 0.7967], ["N", 0.1711, 0.3432, 0.6655], ["Ta", 0.8818, 0.0045, 0.8834], ["N", 0.9001, 0.5792, 0.7814], ["N", 0.4138, 0.554, 0.855], ["O", 0.8494, 0.5056, 0.7204], ["O", 0.5279, 0.532, 0.9616], ["Hf", 0.0582, 0.8951, 0.9328], ["O", 0.5134, 0.1741, 0.8927], ["O", 0.5523, 0.0004, 0.8494], ["N", 0.3105, 0.1435, 0.6636], ["O", 0.5472, 0.7133, 0.9083], ["Hf", 0.4834, 0.2337, 0.7499], ["Hf", 0.1923, 0.5332, 0.6908], ["O", 0.2557, 0.0308, 0.9162], ["Hf", 0.2978, 0.8406, 0.7432], ["O", 0.9859, 0.8689, 0.8091], ["Hf", 0.6629, 0.9836, 0.941], ["Hf", 0.2144, 0.365, 0.8725], ["O", 0.3007, 0.1854, 0.775], ["O", 0.8284, 0.6648, 0.9613], ["O", 0.7395, 0.7551, 0.7743], ["O", 0.8135, 0.2801, 0.8364], ["Hf", 0.435, 0.9569, 0.8089], ["O", 0.3327, 0.1783, 0.9653], ["Hf", 0.1538, 0.9831, 0.6924], ["Hf", 0.8229, 0.481, 0.9334], ["N", 0.7408, 0.0571, 0.8987], ["Hf", 0.2134, 0.3017, 0.7514], ["N", 0.051, 0.1838, 0.8979], ["Hf", 0.656, 0.1613, 0.6825], ["Hf", 0.3408, 0.3203, 0.6834], ["O", 0.3538, 0.6651, 0.6606], ["Hf", 0.2017, 0.668, 0.9274], ["Ta", 0.544, 0.678, 0.6859], ["O", 0.0002, 0.0124, 0.664], ["O", 0.1442, 0.3262, 0.9621], ["O", 0.1228, 0.3884, 0.8326], ["N", 0.6099, 0.1772, 0.7275], ["O", 0.6624, 0.3288, 0.661], ["O", 0.3039, 0.0097, 0.7243], ["O", 0.8111, 0.0715, 0.7231], ["N", 0.1359, 0.6611, 0.719], ["N", 0.5031, 0.0103, 0.9595], ["Hf", 0.9968, 0.2886, 0.9308], ["O", 0.7425, 0.6615, 0.8459], ["O", 0.5353, 0.7239, 0.8064], ["Ta", 0.9296, 0.2166, 0.8104], ["O", 0.2166, 0.199, 0.8443], ["O", 0.4048, 0.3492, 0.727], ["N", 0.6541, 0.3331, 0.9591], ["O", 0.631, 0.4259, 0.7674], ["Ta", 0.5687, 0.4976, 0.8647], ["Hf", 0.5278, 0.6979, 0.758], ["N", 0.8419, 0.1789, 0.6625], ["N", 0.8295, 0.1517, 0.9607], ["O", 0.6749, 0.8255, 0.9643], ["O", 0.6721, 0.8287, 0.6604], ["N", 0.6418, 0.6657, 0.721], ["N", 0.0084, 0.6817, 0.9118], ["O", 0.1384, 0.8243, 0.663], ["O", 0.9273, 0.0608, 0.8398], ["O", 0.0116, 0.9939, 0.9642], ["O", 0.9715, 0.7981, 0.7171], ["Hf", 0.9747, 0.1691, 0.6924], ["O", 0.8396, 0.3431, 0.9053], ["Ta", 0.6622, 0.672, 0.9323], ["Hf", 0.1728, 0.0633, 0.8079], ["Hf", 0.4821, 0.7884, 0.868], ["N", 0.2413, 0.8945, 0.7842], ["N", 0.7011, 0.547, 0.9017], ["O", 0.3209, 0.6685, 0.9619], ["O", 0.5657, 0.1639, 0.7897], ["Hf", 0.3018, 0.1158, 0.8747], ["Hf", 0.736, 0.3812, 0.8008], ["N", 0.4946, 0.8827, 0.7626], ["O", 0.1597, 0.5967, 0.7845], ["N", 0.0894, 0.3703, 0.7263]]}, "definitions": "The barrier for holes is the channel's valence edge less the insulator's, and that for electrons is the insulator's conduction edge less the channel's. By our own rule, the glass's valence edge passes over one filled level for every 20 anions, which in oxides usually puts it 0.2 to 0.7 eV under the highest, and with nitrogen can put it further. Its conduction edge passes over up to as many empty levels that are spread over fewer than ten atoms.", "run_times": ["r²SCAN and HSE06 on the channel's crystal (8 atoms): 8 s on 16 vCPUs (Intel Xeon).", "melt, quench and vibrations of the glass with PET-MAD, 6 runs (99 atoms): 2,297 to 2,352 s each on 4 vCPUs (AMD EPYC).", "r²SCAN relaxation of the glass in the DFT code, 6 runs (99 atoms): 277 to 513 s each on 16 vCPUs (Intel Xeon).", "levels of the glass in the DFT code, once with HSE06 and twice with dielectric-dependent PBE0, 6 runs (99 atoms): 551 to 1,464 s each on 16 vCPUs (Intel Xeon).", "melt and quench of the insulator on the channel with PET-MAD, 10 runs (277 atoms): 806 to 3,951 s each on 16 vCPUs (AMD EPYC, Intel Xeon).", "r²SCAN relaxation of the stack in the DFT code, 10 runs (373 atoms): 247 to 814 s each on 16 vCPUs (Intel Xeon)."]}